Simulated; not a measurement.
{"material": "amorphous Al₀.₉Sc₀.₁O₁.₅ on GaN", "family": "amorphous insulators on GaN and silicon carbide", "design": {"channel": "GaN", "host": "Al", "guest": "Sc", "share": 0.1, "nitrogen": 0}, "what": "one periodic stack of amorphous Al₀.₉Sc₀.₁O₁.₅ and GaN(0001), with two interfaces", "formula": "Al45Ga120Sc5H18N120O84", "method": "Quenched from the melt with the learned potential PET-MAD, and partly relaxed in r²SCAN with the channel's inner planes held. The barriers use this stack's line-up, HSE06 edges for the channel, and dielectric-dependent PBE0 edges for the vibrating glass. The channel is two mirrored halves, whose backs are capped with hydrogen and face each other across a gap.", "check_against_measurements": {"summary": "Barriers for holes were compared with 18 photoemission values from three groups, mostly of simple oxides on GaN. A change of insulator within one group's values was 0.63 eV off, against 1.03 eV for predicting no change, but among the metal oxides alone it was hardly better than predicting no change. Barriers for electrons failed the same check (1.6 eV off, no better than no change), and oxynitrides, the interface's own dipole and the other properties are unchecked.", "properties": {"barrier for holes": {"bar": "missed, with an error in a change of 0.63 eV, where 0.5 was allowed and predicting no change gives 1.03", "least_change_taken_as_resolved": "0.65 eV"}}, "failed": {"barrier for electrons": "an error in a change of 1.63 eV, against a bar of 0.50 and 1.60 for predicting no change"}}, "known_limit": "Against 12 measured cases on GaN and SiC, ten of this method's conduction edges were within about 0.8 eV, as often high as low. MgO's was about 3 eV too low, and that of an oxide of Al and Ti 1.5 eV too high. So a change in the barrier for electrons between insulators was no better than predicting none.", "caveats": ["By our own rule, a cell is partly crystallised if its cations' strongest Bragg peak is over half a perfect crystal's. Glassy ones have 0.15 to 0.4 of it, and some lie between.", "The hybrid's gaps of these glasses can miss those of real films by about 2 eV either way. Silica's is 9.9 eV against a measured 8.9 (Afanas'ev and Stesmans, 2000), and MgO's barriers on GaN are 2.3 eV for holes and 0.1 for electrons, against a measured 1.2 and 2.8 (Supardan and colleagues, 2019)."], "against_photoemission": "This very pair wasn't compared. In the check's Al₂O₃ on GaN, the insulator's conduction edge over the channel's valence edge is 0.13 eV above the median of 3 series of measurements (whose values span 0.8 eV), and the barrier for holes is within 0.1 eV of the median of 2 series of measurements (whose values span 0.8 eV). This design may miss by another amount.", "quench_ps": 13.8, "partly_crystallised": false, "strongest_bragg_peak_of_the_cations": 0.327, "barriers_ev": {"electrons": 2.661, "holes": 1.186}, "r2scan_gap_at_one_k_point_ev": 1.844, "largest_force_left_ev_angstrom": 0.063, "structure_from_learned_potential": {"lattice_angstrom": [[9.567, 5.524, 0.0], [-9.567, 5.524, 0.0], [0.0, 0.0, 46.175]], "sites_fractional": [["Ga", 0.0016, 0.5125, 0.6095], ["Ga", 0.1763, 0.8422, 0.6082], ["Ga", 0.0019, 0.9971, 0.6067], ["Ga", 0.167, 0.3322, 0.6068], ["Ga", 0.34, 0.6755, 0.6069], ["Ga", 0.3436, 0.1743, 0.6094], ["Ga", 0.4981, 0.5045, 0.6063], ["Ga", 0.666, 0.8338, 0.6073], ["Ga", 0.5076, 0.008, 0.6071], ["Ga", 0.6756, 0.3376, 0.607], ["Ga", 0.8305, 0.667, 0.6057], ["Ga", 0.8395, 0.1699, 0.6074], ["N", 0.1711, 0.6727, 0.594], ["N", 0.3419, 0.0097, 0.5936], ["N", 0.1718, 0.1666, 0.5944], ["N", 0.3294, 0.502, 0.5933], ["N", 0.5045, 0.8416, 0.593], ["N", 0.5073, 0.3398, 0.5946], ["N", 0.6651, 0.6691, 0.5922], ["N", 0.836, 0.0018, 0.594], ["N", 0.6746, 0.1708, 0.5933], ["N", 0.836, 0.5037, 0.5925], ["N", 0.0035, 0.8327, 0.5942], ["N", 0.0029, 0.3409, 0.5955], ["Ga", 0.1669, 0.6672, 0.5518], ["Ga", 0.3345, 0.0014, 0.5515], ["Ga", 0.168, 0.1665, 0.5516], ["Ga", 0.3326, 0.5005, 0.5511], ["Ga", 0.5006, 0.8345, 0.5511], ["Ga", 0.5009, 0.3338, 0.5518], ["Ga", 0.6663, 0.667, 0.5507], ["Ga", 0.8331, 0.9999, 0.5514], ["Ga", 0.6675, 0.1669, 0.5511], ["Ga", 0.8339, 0.5002, 0.551], ["Ga", 0.0009, 0.833, 0.5514], ["Ga", 0.0003, 0.3351, 0.552], ["N", 0.0, 0.5, 0.5375], ["N", 0.1667, 0.8333, 0.5375], ["N", 0.0, 0.0, 0.5375], ["N", 0.1667, 0.3333, 0.5375], ["N", 0.3333, 0.6667, 0.5375], ["N", 0.3333, 0.1667, 0.5375], ["N", 0.5, 0.5, 0.5375], ["N", 0.6667, 0.8333, 0.5375], ["N", 0.5, 0.0, 0.5375], ["N", 0.6667, 0.3333, 0.5375], ["N", 0.8333, 0.6667, 0.5375], ["N", 0.8333, 0.1667, 0.5375], ["Ga", 0.0, 0.5, 0.4951], ["Ga", 0.1667, 0.8333, 0.4951], ["Ga", 0.0, 0.0, 0.4951], ["Ga", 0.1667, 0.3333, 0.4951], ["Ga", 0.3333, 0.6667, 0.4951], ["Ga", 0.3333, 0.1667, 0.4951], ["Ga", 0.5, 0.5, 0.4951], ["Ga", 0.6667, 0.8333, 0.4951], ["Ga", 0.5, 0.0, 0.4951], ["Ga", 0.6667, 0.3333, 0.4951], ["Ga", 0.8333, 0.6667, 0.4951], ["Ga", 0.8333, 0.1667, 0.4951], ["N", 0.1667, 0.6667, 0.4813], ["N", 0.3333, 1.0, 0.4813], ["N", 0.1667, 0.1667, 0.4813], ["N", 0.3333, 0.5, 0.4813], ["N", 0.5, 0.8333, 0.4813], ["N", 0.5, 0.3333, 0.4813], ["N", 0.6667, 0.6667, 0.4813], ["N", 0.8333, 1.0, 0.4813], ["N", 0.6667, 0.1667, 0.4813], ["N", 0.8333, 0.5, 0.4813], ["N", 0.0, 0.8333, 0.4813], ["N", 1.0, 0.3333, 0.4813], ["Ga", 0.1667, 0.6667, 0.4389], ["Ga", 0.3333, 1.0, 0.4389], ["Ga", 0.1667, 0.1667, 0.4389], ["Ga", 0.3333, 0.5, 0.4389], ["Ga", 0.5, 0.8333, 0.4389], ["Ga", 0.5, 0.3333, 0.4389], ["Ga", 0.6667, 0.6667, 0.4389], ["Ga", 0.8333, 1.0, 0.4389], ["Ga", 0.6667, 0.1667, 0.4389], ["Ga", 0.8333, 0.5, 0.4389], ["Ga", 0.0, 0.8333, 0.4389], ["Ga", 1.0, 0.3333, 0.4389], ["N", 0.0, 0.5, 0.425], ["N", 0.1667, 0.8333, 0.425], ["N", 0.0, 0.0, 0.425], ["N", 0.1667, 0.3333, 0.425], ["N", 0.3333, 0.6667, 0.425], ["N", 0.3333, 0.1667, 0.425], ["N", 0.5, 0.5, 0.425], ["N", 0.6667, 0.8333, 0.425], ["N", 0.5, 0.0, 0.425], ["N", 0.6667, 0.3333, 0.425], ["N", 0.8333, 0.6667, 0.425], ["N", 0.8333, 0.1667, 0.425], ["Ga", 0.0, 0.5, 0.3827], ["Ga", 0.1667, 0.8333, 0.3827], ["Ga", 0.0, 0.0, 0.3827], ["Ga", 0.1667, 0.3333, 0.3827], ["Ga", 0.3333, 0.6667, 0.3827], ["Ga", 0.3333, 0.1667, 0.3827], ["Ga", 0.5, 0.5, 0.3827], ["Ga", 0.6667, 0.8333, 0.3827], ["Ga", 0.5, 0.0, 0.3827], ["Ga", 0.6667, 0.3333, 0.3827], ["Ga", 0.8333, 0.6667, 0.3827], ["Ga", 0.8333, 0.1667, 0.3827], ["N", 0.1667, 0.6667, 0.3688], ["N", 0.3333, 1.0, 0.3688], ["N", 0.1667, 0.1667, 0.3688], ["N", 0.3333, 0.5, 0.3688], ["N", 0.5, 0.8333, 0.3688], ["N", 0.5, 0.3333, 0.3688], ["N", 0.6667, 0.6667, 0.3688], ["N", 0.8333, 1.0, 0.3688], ["N", 0.6667, 0.1667, 0.3688], ["N", 0.8333, 0.5, 0.3688], ["N", 0.0, 0.8333, 0.3688], ["N", 1.0, 0.3333, 0.3688], ["H", 0.3333, 1.0, 0.3467], ["H", 0.1667, 0.1667, 0.3467], ["H", 0.3333, 0.5, 0.3467], ["H", 0.5, 0.8333, 0.3467], ["H", 0.6667, 0.6667, 0.3467], ["H", 0.6667, 0.1667, 0.3467], ["H", 0.8333, 0.5, 0.3467], ["H", 0.0, 0.8333, 0.3467], ["H", 1.0, 0.3333, 0.3467], ["Ga", 0.0031, 0.5004, 0.9991], ["Ga", 0.1663, 0.8357, 0.0038], ["Ga", 0.9999, 0.9961, 0.9978], ["Ga", 0.1625, 0.3273, 0.9988], ["Ga", 0.3333, 0.6678, 0.0011], ["Ga", 0.3331, 0.1641, 0.9999], ["Ga", 0.4935, 0.4929, 0.0029], ["Ga", 0.6646, 0.8249, 0.9999], ["Ga", 0.5101, 0.9992, 0.9999], ["Ga", 0.6699, 0.3279, 0.0014], ["Ga", 0.8267, 0.6589, 0.9999], ["Ga", 0.839, 0.1676, 0.0001], ["N", 0.1665, 0.6668, 0.0145], ["N", 0.3413, 0.0017, 0.0134], ["N", 0.1662, 0.1633, 0.014], ["N", 0.3266, 0.4974, 0.0139], ["N", 0.5016, 0.8306, 0.0145], ["N", 0.501, 0.3278, 0.014], ["N", 0.6629, 0.6605, 0.0149], ["N", 0.8323, 0.9952, 0.0122], ["N", 0.6712, 0.1636, 0.0149], ["N", 0.8364, 0.4978, 0.0137], ["N", 0.9934, 0.8275, 0.014], ["N", 0.0033, 0.3357, 0.0138], ["Ga", 0.1663, 0.6659, 0.0566], ["Ga", 0.3356, 0.0014, 0.0563], ["Ga", 0.1663, 0.1662, 0.0559], ["Ga", 0.3315, 0.4994, 0.0563], ["Ga", 0.5006, 0.8332, 0.0564], ["Ga", 0.5001, 0.332, 0.0565], ["Ga", 0.6667, 0.6665, 0.0567], ["Ga", 0.8335, 0.9993, 0.0554], ["Ga", 0.6675, 0.1661, 0.0566], ["Ga", 0.8345, 0.5003, 0.0561], ["Ga", 0.9981, 0.8328, 0.0562], ["Ga", 0.0009, 0.3341, 0.056], ["N", 0.0, 0.5, 0.0701], ["N", 0.1667, 0.8333, 0.0701], ["N", 0.0, 0.0, 0.0701], ["N", 0.1667, 0.3333, 0.0701], ["N", 0.3333, 0.6667, 0.0701], ["N", 0.3333, 0.1667, 0.0701], ["N", 0.5, 0.5, 0.0701], ["N", 0.6667, 0.8333, 0.0701], ["N", 0.5, 0.0, 0.0701], ["N", 0.6667, 0.3333, 0.0701], ["N", 0.8333, 0.6667, 0.0701], ["N", 0.8333, 0.1667, 0.0701], ["Ga", 0.0, 0.5, 0.1125], ["Ga", 0.1667, 0.8333, 0.1125], ["Ga", 0.0, 0.0, 0.1125], ["Ga", 0.1667, 0.3333, 0.1125], ["Ga", 0.3333, 0.6667, 0.1125], ["Ga", 0.3333, 0.1667, 0.1125], ["Ga", 0.5, 0.5, 0.1125], ["Ga", 0.6667, 0.8333, 0.1125], ["Ga", 0.5, 0.0, 0.1125], ["Ga", 0.6667, 0.3333, 0.1125], ["Ga", 0.8333, 0.6667, 0.1125], ["Ga", 0.8333, 0.1667, 0.1125], ["N", 0.1667, 0.6667, 0.1264], ["N", 0.3333, 1.0, 0.1264], ["N", 0.1667, 0.1667, 0.1264], ["N", 0.3333, 0.5, 0.1264], ["N", 0.5, 0.8333, 0.1264], ["N", 0.5, 0.3333, 0.1264], ["N", 0.6667, 0.6667, 0.1264], ["N", 0.8333, 1.0, 0.1264], ["N", 0.6667, 0.1667, 0.1264], ["N", 0.8333, 0.5, 0.1264], ["N", 0.0, 0.8333, 0.1264], ["N", 1.0, 0.3333, 0.1264], ["Ga", 0.1667, 0.6667, 0.1687], ["Ga", 0.3333, 1.0, 0.1687], ["Ga", 0.1667, 0.1667, 0.1687], ["Ga", 0.3333, 0.5, 0.1687], ["Ga", 0.5, 0.8333, 0.1687], ["Ga", 0.5, 0.3333, 0.1687], ["Ga", 0.6667, 0.6667, 0.1687], ["Ga", 0.8333, 1.0, 0.1687], ["Ga", 0.6667, 0.1667, 0.1687], ["Ga", 0.8333, 0.5, 0.1687], ["Ga", 0.0, 0.8333, 0.1687], ["Ga", 1.0, 0.3333, 0.1687], ["N", 0.0, 0.5, 0.1826], ["N", 0.1667, 0.8333, 0.1826], ["N", 0.0, 0.0, 0.1826], ["N", 0.1667, 0.3333, 0.1826], ["N", 0.3333, 0.6667, 0.1826], ["N", 0.3333, 0.1667, 0.1826], ["N", 0.5, 0.5, 0.1826], ["N", 0.6667, 0.8333, 0.1826], ["N", 0.5, 0.0, 0.1826], ["N", 0.6667, 0.3333, 0.1826], ["N", 0.8333, 0.6667, 0.1826], ["N", 0.8333, 0.1667, 0.1826], ["Ga", 0.0, 0.5, 0.225], ["Ga", 0.1667, 0.8333, 0.225], ["Ga", 0.0, 0.0, 0.225], ["Ga", 0.1667, 0.3333, 0.225], ["Ga", 0.3333, 0.6667, 0.225], ["Ga", 0.3333, 0.1667, 0.225], ["Ga", 0.5, 0.5, 0.225], ["Ga", 0.6667, 0.8333, 0.225], ["Ga", 0.5, 0.0, 0.225], ["Ga", 0.6667, 0.3333, 0.225], ["Ga", 0.8333, 0.6667, 0.225], ["Ga", 0.8333, 0.1667, 0.225], ["N", 0.1667, 0.6667, 0.2388], ["N", 0.3333, 1.0, 0.2388], ["N", 0.1667, 0.1667, 0.2388], ["N", 0.3333, 0.5, 0.2388], ["N", 0.5, 0.8333, 0.2388], ["N", 0.5, 0.3333, 0.2388], ["N", 0.6667, 0.6667, 0.2388], ["N", 0.8333, 1.0, 0.2388], ["N", 0.6667, 0.1667, 0.2388], ["N", 0.8333, 0.5, 0.2388], ["N", 0.0, 0.8333, 0.2388], ["N", 1.0, 0.3333, 0.2388], ["H", 0.3333, 1.0, 0.2609], ["H", 0.1667, 0.1667, 0.2609], ["H", 0.3333, 0.5, 0.2609], ["H", 0.5, 0.8333, 0.2609], ["H", 0.6667, 0.6667, 0.2609], ["H", 0.6667, 0.1667, 0.2609], ["H", 0.8333, 0.5, 0.2609], ["H", 0.0, 0.8333, 0.2609], ["H", 1.0, 0.3333, 0.2609], ["Sc", 0.6947, 0.2902, 0.8809], ["Al", 0.9961, 0.0696, 0.7349], ["O", 0.9563, 0.3458, 0.721], ["Sc", 0.1864, 0.6855, 0.6699], ["O", 0.8774, 0.0493, 0.8527], ["O", 0.7766, 0.7782, 0.6891], ["Al", 0.7581, 0.8934, 0.8324], ["Al", 0.2502, 0.3481, 0.7663], ["O", 0.8115, 0.1444, 0.9121], ["O", 0.6169, 0.7656, 0.9608], ["O", 0.2743, 0.7616, 0.7885], ["O", 0.1062, 0.9998, 0.7438], ["O", 0.7826, 0.638, 0.6443], ["Sc", 0.4893, 0.7139, 0.8802], ["Al", 0.0479, 0.1022, 0.8688], ["O", 0.0392, 0.5457, 0.9589], ["Al", 0.7064, 0.1813, 0.664], ["Al", 0.183, 0.7146, 0.9478], ["O", 0.6949, 0.311, 0.9623], ["O", 0.4622, 0.8434, 0.9098], ["O", 0.3784, 0.0155, 0.751], ["Al", 0.7818, 0.7495, 0.8794], ["Al", 0.7987, 0.5445, 0.7819], ["O", 0.3861, 0.8844, 0.6878], ["O", 0.1758, 0.8537, 0.9637], ["O", 0.6252, 0.46, 0.6791], ["O", 0.547, 0.3397, 0.8679], ["O", 0.8095, 0.4569, 0.8526], ["O", 0.8648, 0.1987, 0.9609], ["O", 0.3811, 0.9351, 0.8592], ["O", 0.2629, 0.4045, 0.8013], ["O", 0.149, 0.2737, 0.8561], ["O", 0.9869, 0.9959, 0.6468], ["O", 0.8182, 0.9305, 0.7398], ["Al", 0.5109, 0.4542, 0.8922], ["O", 0.7152, 0.8599, 0.89], ["Al", 0.8063, 0.5091, 0.664], ["O", 0.159, 0.2976, 0.6478], ["O", 0.0655, 0.2249, 0.7554], ["O", 0.3106, 0.1605, 0.9586], ["Al", 0.505, 0.8184, 0.6695], ["O", 0.0454, 0.8214, 0.6928], ["Al", 0.7459, 0.4607, 0.9404], ["O", 0.3536, 0.7066, 0.6463], ["Al", 0.9614, 0.3073, 0.7592], ["O", 0.2126, 0.9497, 0.9119], ["O", 0.2921, 0.4888, 0.7394], ["Sc", 0.4082, 0.9902, 0.8985], ["Al", 0.9823, 0.5561, 0.8383], ["O", 0.3363, 0.7178, 0.9612], ["O", 0.6351, 0.9408, 0.6955], ["O", 0.6655, 0.499, 0.8065], ["O", 0.6299, 0.7957, 0.6458], ["O", 0.8377, 0.7942, 0.8412], ["Al", 0.1088, 0.6384, 0.7787], ["O", 0.7328, 0.9011, 0.7945], ["O", 0.96, 0.5921, 0.8016], ["Al", 0.4469, 0.5439, 0.7206], ["Al", 0.5295, 0.9735, 0.8404], ["Al", 0.6796, 0.0221, 0.7806], ["O", 0.5107, 0.6703, 0.6913], ["O", 0.3911, 0.1319, 0.7008], ["Al", 0.2096, 0.4308, 0.8344], ["O", 0.2239, 0.8777, 0.6466], ["O", 0.3219, 0.5216, 0.8674], ["Al", 0.3176, 0.3183, 0.9456], ["Al", 0.0144, 0.6869, 0.7163], ["O", 0.3729, 0.3874, 0.6957], ["Al", 0.0236, 0.8527, 0.8359], ["Al", 0.0736, 0.8073, 0.8903], ["Al", 0.2033, 0.3651, 0.8897], ["O", 0.4564, 0.4657, 0.9637], ["O", 0.339, 0.2688, 0.7517], ["Al", 0.4606, 0.3031, 0.6808], ["O", 0.8383, 0.4227, 0.9141], ["Al", 0.3643, 0.0152, 0.6662], ["O", 0.085, 0.4854, 0.763], ["Al", 0.3005, 0.1096, 0.7382], ["Al", 0.7606, 0.0359, 0.8815], ["Al", 0.6619, 0.4778, 0.8429], ["Al", 0.1443, 0.4948, 0.722], ["Al", 0.6792, 0.8242, 0.7126], ["O", 0.8413, 0.7268, 0.7714], ["O", 0.852, 0.1662, 0.6501], ["O", 0.9016, 0.7437, 0.9019], ["O", 0.5406, 0.0453, 0.6482], ["Al", 0.5071, 0.8255, 0.9452], ["O", 0.0559, 0.7286, 0.753], ["O", 0.8069, 0.1857, 0.7733], ["O", 0.6282, 0.5925, 0.8666], ["O", 0.5964, 0.6823, 0.7411], ["Al", 0.9898, 0.2158, 0.932], ["O", 0.572, 0.999, 0.961], ["Al", 0.6039, 0.6036, 0.9439], ["O", 0.5839, 0.8456, 0.8434], ["O", 0.5408, 0.0097, 0.8033], ["Al", 0.9522, 0.8959, 0.6801], ["O", 0.0626, 0.1547, 0.9054], ["O", 0.6843, 0.2177, 0.7008], ["O", 0.0853, 0.9676, 0.8654], ["O", 0.8743, 0.532, 0.6999], ["O", 0.1562, 0.3013, 0.9585], ["O", 0.3843, 0.1818, 0.6494], ["O", 0.4619, 0.5078, 0.6453], ["O", 0.0868, 0.484, 0.8366], ["Al", 0.0009, 0.1532, 0.6625], ["Sc", 0.521, 0.0199, 0.7183], ["Al", 0.303, 0.4437, 0.6671], ["O", 0.7303, 0.3367, 0.6459], ["Al", 0.7001, 0.1639, 0.941], ["O", 0.2031, 0.5016, 0.6844], ["O", 0.6654, 0.1055, 0.8625], ["O", 0.0828, 0.9198, 0.8027], ["O", 0.6159, 0.4662, 0.9217], ["O", 0.0827, 0.3914, 0.9119], ["Al", 0.8096, 0.3756, 0.7207], ["Al", 0.1652, 0.9942, 0.9451], ["Al", 0.7297, 0.7902, 0.766], ["O", 0.1506, 0.6529, 0.7122], ["O", 0.7841, 0.4342, 0.7534], ["O", 0.5143, 0.6163, 0.9131], ["O", 0.9982, 0.0746, 0.6964], ["O", 0.122, 0.6798, 0.9115], ["O", 0.3368, 0.3463, 0.908], ["O", 0.5524, 0.9278, 0.7535], ["Al", 0.0283, 0.855, 0.7692], ["O", 0.9941, 0.5654, 0.6474], ["O", 0.018, 0.9912, 0.9591], ["Al", 0.4072, 0.9136, 0.7763], ["Al", 0.0157, 0.4991, 0.9196], ["Al", 0.6355, 0.6403, 0.6648], ["O", 0.5774, 0.1616, 0.9142], ["O", 0.7616, 0.6053, 0.962], ["O", 0.0513, 0.7265, 0.8545]]}, "structure_after_r2scan": {"lattice_angstrom": [[9.567, 5.524, 0.0], [-9.567, 5.524, 0.0], [0.0, 0.0, 46.175]], "sites_fractional": [["Ga", 0.9994, 0.5122, 0.6096], ["Ga", 0.1743, 0.8417, 0.6082], ["Ga", 0.0001, 0.9972, 0.6069], ["Ga", 0.1652, 0.332, 0.607], ["Ga", 0.3379, 0.675, 0.6071], ["Ga", 0.3418, 0.1737, 0.6095], ["Ga", 0.496, 0.5042, 0.6065], ["Ga", 0.6639, 0.8334, 0.6076], ["Ga", 0.5054, 0.0077, 0.6072], ["Ga", 0.6738, 0.3374, 0.607], ["Ga", 0.8286, 0.6668, 0.6059], ["Ga", 0.8372, 0.1697, 0.6076], ["N", 0.1693, 0.6724, 0.594], ["N", 0.3403, 0.0093, 0.5935], ["N", 0.1703, 0.1665, 0.5945], ["N", 0.3275, 0.5016, 0.5932], ["N", 0.5026, 0.8414, 0.593], ["N", 0.5055, 0.3395, 0.5946], ["N", 0.6632, 0.669, 0.5923], ["N", 0.8342, 0.0017, 0.5941], ["N", 0.6728, 0.1707, 0.5934], ["N", 0.8342, 0.5037, 0.5925], ["N", 0.0017, 0.8328, 0.5943], ["N", 0.001, 0.3404, 0.5954], ["Ga", 0.1667, 0.6672, 0.5519], ["Ga", 0.3345, 0.0014, 0.5516], ["Ga", 0.1679, 0.1665, 0.5518], ["Ga", 0.3323, 0.5005, 0.5512], ["Ga", 0.5004, 0.8346, 0.5513], ["Ga", 0.5008, 0.3339, 0.5519], ["Ga", 0.6661, 0.667, 0.5509], ["Ga", 0.8329, 0.9999, 0.5516], ["Ga", 0.6674, 0.1669, 0.5512], ["Ga", 0.8338, 0.5003, 0.5511], ["Ga", 0.0006, 0.833, 0.5516], ["Ga", 0.0001, 0.3351, 0.5521], ["N", 0.0, 0.5, 0.5375], ["N", 0.1667, 0.8333, 0.5375], ["N", 0.0, 0.0, 0.5375], ["N", 0.1667, 0.3333, 0.5375], ["N", 0.3333, 0.6667, 0.5375], ["N", 0.3333, 0.1667, 0.5375], ["N", 0.5, 0.5, 0.5375], ["N", 0.6667, 0.8333, 0.5375], ["N", 0.5, 0.0, 0.5375], ["N", 0.6667, 0.3333, 0.5375], ["N", 0.8333, 0.6667, 0.5375], ["N", 0.8333, 0.1667, 0.5375], ["Ga", 0.0, 0.5, 0.4951], ["Ga", 0.1667, 0.8333, 0.4951], ["Ga", 0.0, 0.0, 0.4951], ["Ga", 0.1667, 0.3333, 0.4951], ["Ga", 0.3333, 0.6667, 0.4951], ["Ga", 0.3333, 0.1667, 0.4951], ["Ga", 0.5, 0.5, 0.4951], ["Ga", 0.6667, 0.8333, 0.4951], ["Ga", 0.5, 0.0, 0.4951], ["Ga", 0.6667, 0.3333, 0.4951], ["Ga", 0.8333, 0.6667, 0.4951], ["Ga", 0.8333, 0.1667, 0.4951], ["N", 0.1667, 0.6667, 0.4813], ["N", 0.3333, 1.0, 0.4813], ["N", 0.1667, 0.1667, 0.4813], ["N", 0.3333, 0.5, 0.4813], ["N", 0.5, 0.8333, 0.4813], ["N", 0.5, 0.3333, 0.4813], ["N", 0.6667, 0.6667, 0.4813], ["N", 0.8333, 1.0, 0.4813], ["N", 0.6667, 0.1667, 0.4813], ["N", 0.8333, 0.5, 0.4813], ["N", 0.0, 0.8333, 0.4813], ["N", 1.0, 0.3333, 0.4813], ["Ga", 0.1667, 0.6667, 0.4389], ["Ga", 0.3333, 1.0, 0.4389], ["Ga", 0.1667, 0.1667, 0.4389], ["Ga", 0.3333, 0.5, 0.4389], ["Ga", 0.5, 0.8333, 0.4389], ["Ga", 0.5, 0.3333, 0.4389], ["Ga", 0.6667, 0.6667, 0.4389], ["Ga", 0.8333, 1.0, 0.4389], ["Ga", 0.6667, 0.1667, 0.4389], ["Ga", 0.8333, 0.5, 0.4389], ["Ga", 0.0, 0.8333, 0.4389], ["Ga", 1.0, 0.3333, 0.4389], ["N", 0.0, 0.5, 0.425], ["N", 0.1667, 0.8333, 0.425], ["N", 0.0, 0.0, 0.425], ["N", 0.1667, 0.3333, 0.425], ["N", 0.3333, 0.6667, 0.425], ["N", 0.3333, 0.1667, 0.425], ["N", 0.5, 0.5, 0.425], ["N", 0.6667, 0.8333, 0.425], ["N", 0.5, 0.0, 0.425], ["N", 0.6667, 0.3333, 0.425], ["N", 0.8333, 0.6667, 0.425], ["N", 0.8333, 0.1667, 0.425], ["Ga", 0.0, 0.5, 0.3827], ["Ga", 0.1667, 0.8333, 0.3827], ["Ga", 0.0, 0.0, 0.3827], ["Ga", 0.1667, 0.3333, 0.3827], ["Ga", 0.3333, 0.6667, 0.3827], ["Ga", 0.3333, 0.1667, 0.3827], ["Ga", 0.5, 0.5, 0.3827], ["Ga", 0.6667, 0.8333, 0.3827], ["Ga", 0.5, 0.0, 0.3827], ["Ga", 0.6667, 0.3333, 0.3827], ["Ga", 0.8333, 0.6667, 0.3827], ["Ga", 0.8333, 0.1667, 0.3827], ["N", 0.1667, 0.6667, 0.3688], ["N", 0.3333, 1.0, 0.3688], ["N", 0.1667, 0.1667, 0.3688], ["N", 0.3333, 0.5, 0.3688], ["N", 0.5, 0.8333, 0.3688], ["N", 0.5, 0.3333, 0.3688], ["N", 0.6667, 0.6667, 0.3688], ["N", 0.8333, 1.0, 0.3688], ["N", 0.6667, 0.1667, 0.3688], ["N", 0.8333, 0.5, 0.3688], ["N", 0.0, 0.8333, 0.3688], ["N", 1.0, 0.3333, 0.3688], ["H", 0.3333, 1.0, 0.3467], ["H", 0.1667, 0.1667, 0.3467], ["H", 0.3333, 0.5, 0.3467], ["H", 0.5, 0.8333, 0.3467], ["H", 0.6667, 0.6667, 0.3467], ["H", 0.6667, 0.1667, 0.3467], ["H", 0.8333, 0.5, 0.3467], ["H", 0.0, 0.8333, 0.3467], ["H", 1.0, 0.3333, 0.3467], ["Ga", 0.0018, 0.4994, 0.9989], ["Ga", 0.1649, 0.8342, 0.0035], ["Ga", 0.9987, 0.9953, 0.9979], ["Ga", 0.1609, 0.3261, 0.9988], ["Ga", 0.3319, 0.667, 0.0009], ["Ga", 0.3314, 0.1628, 0.9997], ["Ga", 0.4924, 0.4922, 0.0026], ["Ga", 0.6632, 0.824, 0.9996], ["Ga", 0.5088, 0.9981, 0.9996], ["Ga", 0.6684, 0.3269, 0.0011], ["Ga", 0.8253, 0.6578, 0.9996], ["Ga", 0.8372, 0.1668, 0.9999], ["N", 0.1655, 0.6658, 0.0144], ["N", 0.34, 0.0007, 0.0133], ["N", 0.1653, 0.1626, 0.0141], ["N", 0.3257, 0.4969, 0.0138], ["N", 0.5004, 0.8298, 0.0144], ["N", 0.4997, 0.327, 0.0139], ["N", 0.6617, 0.6598, 0.0148], ["N", 0.8311, 0.9946, 0.0122], ["N", 0.6697, 0.1626, 0.0148], ["N", 0.8352, 0.4967, 0.0136], ["N", 0.9926, 0.8265, 0.014], ["N", 0.0019, 0.3348, 0.0137], ["Ga", 0.1662, 0.6658, 0.0565], ["Ga", 0.3356, 0.0013, 0.0561], ["Ga", 0.1662, 0.1662, 0.0559], ["Ga", 0.3312, 0.4993, 0.0562], ["Ga", 0.5004, 0.8332, 0.0563], ["Ga", 0.4999, 0.3319, 0.0563], ["Ga", 0.6667, 0.6665, 0.0565], ["Ga", 0.8333, 0.9992, 0.0552], ["Ga", 0.6673, 0.166, 0.0564], ["Ga", 0.8344, 0.5002, 0.0559], ["Ga", 0.9978, 0.8326, 0.0561], ["Ga", 0.0008, 0.3341, 0.0559], ["N", 0.0, 0.5, 0.0701], ["N", 0.1667, 0.8333, 0.0701], ["N", 0.0, 0.0, 0.0701], ["N", 0.1667, 0.3333, 0.0701], ["N", 0.3333, 0.6667, 0.0701], ["N", 0.3333, 0.1667, 0.0701], ["N", 0.5, 0.5, 0.0701], ["N", 0.6667, 0.8333, 0.0701], ["N", 0.5, 0.0, 0.0701], ["N", 0.6667, 0.3333, 0.0701], ["N", 0.8333, 0.6667, 0.0701], ["N", 0.8333, 0.1667, 0.0701], ["Ga", 0.0, 0.5, 0.1125], ["Ga", 0.1667, 0.8333, 0.1125], ["Ga", 0.0, 0.0, 0.1125], ["Ga", 0.1667, 0.3333, 0.1125], ["Ga", 0.3333, 0.6667, 0.1125], ["Ga", 0.3333, 0.1667, 0.1125], ["Ga", 0.5, 0.5, 0.1125], ["Ga", 0.6667, 0.8333, 0.1125], ["Ga", 0.5, 0.0, 0.1125], ["Ga", 0.6667, 0.3333, 0.1125], ["Ga", 0.8333, 0.6667, 0.1125], ["Ga", 0.8333, 0.1667, 0.1125], ["N", 0.1667, 0.6667, 0.1264], ["N", 0.3333, 1.0, 0.1264], ["N", 0.1667, 0.1667, 0.1264], ["N", 0.3333, 0.5, 0.1264], ["N", 0.5, 0.8333, 0.1264], ["N", 0.5, 0.3333, 0.1264], ["N", 0.6667, 0.6667, 0.1264], ["N", 0.8333, 1.0, 0.1264], ["N", 0.6667, 0.1667, 0.1264], ["N", 0.8333, 0.5, 0.1264], ["N", 0.0, 0.8333, 0.1264], ["N", 1.0, 0.3333, 0.1264], ["Ga", 0.1667, 0.6667, 0.1687], ["Ga", 0.3333, 1.0, 0.1687], ["Ga", 0.1667, 0.1667, 0.1687], ["Ga", 0.3333, 0.5, 0.1687], ["Ga", 0.5, 0.8333, 0.1687], ["Ga", 0.5, 0.3333, 0.1687], ["Ga", 0.6667, 0.6667, 0.1687], ["Ga", 0.8333, 1.0, 0.1687], ["Ga", 0.6667, 0.1667, 0.1687], ["Ga", 0.8333, 0.5, 0.1687], ["Ga", 0.0, 0.8333, 0.1687], ["Ga", 1.0, 0.3333, 0.1687], ["N", 0.0, 0.5, 0.1826], ["N", 0.1667, 0.8333, 0.1826], ["N", 0.0, 0.0, 0.1826], ["N", 0.1667, 0.3333, 0.1826], ["N", 0.3333, 0.6667, 0.1826], ["N", 0.3333, 0.1667, 0.1826], ["N", 0.5, 0.5, 0.1826], ["N", 0.6667, 0.8333, 0.1826], ["N", 0.5, 0.0, 0.1826], ["N", 0.6667, 0.3333, 0.1826], ["N", 0.8333, 0.6667, 0.1826], ["N", 0.8333, 0.1667, 0.1826], ["Ga", 0.0, 0.5, 0.225], ["Ga", 0.1667, 0.8333, 0.225], ["Ga", 0.0, 0.0, 0.225], ["Ga", 0.1667, 0.3333, 0.225], ["Ga", 0.3333, 0.6667, 0.225], ["Ga", 0.3333, 0.1667, 0.225], ["Ga", 0.5, 0.5, 0.225], ["Ga", 0.6667, 0.8333, 0.225], ["Ga", 0.5, 0.0, 0.225], ["Ga", 0.6667, 0.3333, 0.225], ["Ga", 0.8333, 0.6667, 0.225], ["Ga", 0.8333, 0.1667, 0.225], ["N", 0.1667, 0.6667, 0.2388], ["N", 0.3333, 1.0, 0.2388], ["N", 0.1667, 0.1667, 0.2388], ["N", 0.3333, 0.5, 0.2388], ["N", 0.5, 0.8333, 0.2388], ["N", 0.5, 0.3333, 0.2388], ["N", 0.6667, 0.6667, 0.2388], ["N", 0.8333, 1.0, 0.2388], ["N", 0.6667, 0.1667, 0.2388], ["N", 0.8333, 0.5, 0.2388], ["N", 0.0, 0.8333, 0.2388], ["N", 1.0, 0.3333, 0.2388], ["H", 0.3333, 1.0, 0.2609], ["H", 0.1667, 0.1667, 0.2609], ["H", 0.3333, 0.5, 0.2609], ["H", 0.5, 0.8333, 0.2609], ["H", 0.6667, 0.6667, 0.2609], ["H", 0.6667, 0.1667, 0.2609], ["H", 0.8333, 0.5, 0.2609], ["H", 0.0, 0.8333, 0.2609], ["H", 1.0, 0.3333, 0.2609], ["Sc", 0.6866, 0.2876, 0.8806], ["Al", 0.9892, 0.0672, 0.7351], ["O", 0.948, 0.3453, 0.7206], ["Sc", 0.1816, 0.6849, 0.6701], ["O", 0.8687, 0.0448, 0.853], ["O", 0.7705, 0.7774, 0.689], ["Al", 0.7498, 0.8899, 0.8324], ["Al", 0.2416, 0.3461, 0.7663], ["O", 0.8038, 0.1374, 0.9122], ["O", 0.6129, 0.7631, 0.9607], ["O", 0.2655, 0.7588, 0.7883], ["O", 0.0995, 0.9979, 0.7441], ["O", 0.7779, 0.6369, 0.6442], ["Sc", 0.4803, 0.7084, 0.8799], ["Al", 0.0391, 0.0962, 0.8688], ["O", 0.0369, 0.544, 0.9588], ["Al", 0.7011, 0.181, 0.6641], ["Al", 0.1802, 0.7123, 0.9472], ["O", 0.689, 0.3082, 0.962], ["O", 0.4574, 0.8414, 0.9095], ["O", 0.3712, 0.0142, 0.7511], ["Al", 0.7742, 0.7449, 0.8793], ["Al", 0.7892, 0.5415, 0.782], ["O", 0.3799, 0.8824, 0.6878], ["O", 0.1731, 0.8509, 0.9635], ["O", 0.6197, 0.4593, 0.6791], ["O", 0.5379, 0.3361, 0.8679], ["O", 0.7997, 0.4539, 0.8525], ["O", 0.8606, 0.1978, 0.9608], ["O", 0.3719, 0.9309, 0.8594], ["O", 0.2503, 0.4011, 0.8012], ["O", 0.1415, 0.2667, 0.8559], ["O", 0.982, 0.9964, 0.6469], ["O", 0.8118, 0.9274, 0.7399], ["Al", 0.5032, 0.4515, 0.8921], ["O", 0.707, 0.8543, 0.8899], ["Al", 0.801, 0.5083, 0.664], ["O", 0.1543, 0.2975, 0.6479], ["O", 0.0575, 0.2234, 0.755], ["O", 0.3051, 0.1568, 0.9586], ["Al", 0.4998, 0.8167, 0.6696], ["O", 0.0399, 0.8213, 0.6926], ["Al", 0.74, 0.4576, 0.9399], ["O", 0.349, 0.7051, 0.6463], ["Al", 0.9529, 0.3049, 0.7588], ["O", 0.2054, 0.9452, 0.9117], ["O", 0.2847, 0.4868, 0.7394], ["Sc", 0.4025, 0.9884, 0.8984], ["Al", 0.9724, 0.5509, 0.8384], ["O", 0.3333, 0.7156, 0.961], ["O", 0.6284, 0.9387, 0.6958], ["O", 0.6555, 0.4951, 0.8064], ["O", 0.6251, 0.7949, 0.6459], ["O", 0.8292, 0.7903, 0.8411], ["Al", 0.1, 0.6355, 0.7786], ["O", 0.7241, 0.8994, 0.7946], ["O", 0.9505, 0.5865, 0.8015], ["Al", 0.4403, 0.5426, 0.7208], ["Al", 0.5201, 0.9699, 0.8405], ["Al", 0.6711, 0.0207, 0.7809], ["O", 0.5046, 0.6682, 0.6913], ["O", 0.3838, 0.1301, 0.701], ["Al", 0.1981, 0.4242, 0.8347], ["O", 0.2193, 0.877, 0.6465], ["O", 0.313, 0.5143, 0.8675], ["Al", 0.3124, 0.3153, 0.9456], ["Al", 0.0081, 0.6871, 0.7162], ["O", 0.3681, 0.3873, 0.6957], ["Al", 0.0145, 0.8473, 0.8358], ["Al", 0.0663, 0.8032, 0.89], ["Al", 0.195, 0.3564, 0.8898], ["O", 0.4533, 0.4619, 0.9636], ["O", 0.3316, 0.2677, 0.7519], ["Al", 0.4552, 0.3019, 0.6812], ["O", 0.8329, 0.4183, 0.9141], ["Al", 0.3586, 0.0137, 0.6664], ["O", 0.0759, 0.4831, 0.7626], ["Al", 0.2936, 0.1083, 0.7385], ["Al", 0.7505, 0.0297, 0.8816], ["Al", 0.6516, 0.4734, 0.8427], ["Al", 0.1372, 0.4937, 0.722], ["Al", 0.6729, 0.8221, 0.7127], ["O", 0.8333, 0.7246, 0.772], ["O", 0.8471, 0.1657, 0.6501], ["O", 0.8939, 0.738, 0.9016], ["O", 0.5361, 0.0451, 0.6482], ["Al", 0.5039, 0.8227, 0.9447], ["O", 0.0466, 0.7253, 0.7529], ["O", 0.7985, 0.1836, 0.773], ["O", 0.6189, 0.5896, 0.8664], ["O", 0.5894, 0.6806, 0.7412], ["Al", 0.9824, 0.2117, 0.9316], ["O", 0.5681, 0.9961, 0.9607], ["Al", 0.5993, 0.6012, 0.9435], ["O", 0.576, 0.8432, 0.8436], ["O", 0.5321, 0.0075, 0.8036], ["Al", 0.9461, 0.8956, 0.6802], ["O", 0.0582, 0.1521, 0.9054], ["O", 0.6771, 0.2174, 0.7006], ["O", 0.076, 0.9615, 0.8655], ["O", 0.8685, 0.5319, 0.6998], ["O", 0.152, 0.2987, 0.9587], ["O", 0.3804, 0.1808, 0.6495], ["O", 0.4572, 0.5079, 0.6452], ["O", 0.0748, 0.4765, 0.8377], ["Al", 0.9962, 0.1534, 0.6629], ["Sc", 0.5147, 0.0183, 0.7185], ["Al", 0.2989, 0.4441, 0.6672], ["O", 0.7265, 0.3365, 0.6459], ["Al", 0.695, 0.1612, 0.9407], ["O", 0.1986, 0.5017, 0.6846], ["O", 0.656, 0.101, 0.8627], ["O", 0.076, 0.9158, 0.8028], ["O", 0.6128, 0.4669, 0.9209], ["O", 0.0761, 0.3867, 0.912], ["Al", 0.8015, 0.3753, 0.7206], ["Al", 0.1599, 0.9901, 0.9449], ["Al", 0.7219, 0.7882, 0.7662], ["O", 0.1438, 0.6521, 0.7122], ["O", 0.7728, 0.4323, 0.7532], ["O", 0.5058, 0.6133, 0.9134], ["O", 0.9915, 0.0733, 0.6965], ["O", 0.1167, 0.6763, 0.9112], ["O", 0.3311, 0.342, 0.9081], ["O", 0.544, 0.9257, 0.7537], ["Al", 0.0204, 0.8521, 0.7693], ["O", 0.9899, 0.5648, 0.6472], ["O", 0.013, 0.9862, 0.9592], ["Al", 0.3988, 0.9115, 0.7765], ["Al", 0.0106, 0.4959, 0.9194], ["Al", 0.6302, 0.6388, 0.665], ["O", 0.5724, 0.1602, 0.9143], ["O", 0.7565, 0.6013, 0.962], ["O", 0.0429, 0.7214, 0.8543]]}, "definitions": "The barrier for holes is the channel's valence edge less the insulator's, and that for electrons is the insulator's conduction edge less the channel's. By our own rule, the glass's valence edge passes over one filled level for every 20 anions, which in oxides usually puts it 0.2 to 0.7 eV under the highest, and with nitrogen can put it further. Its conduction edge passes over up to as many empty levels that are spread over fewer than ten atoms.", "run_times": ["r²SCAN and HSE06 on the channel's crystal (4 atoms): 11 s on 16 vCPUs (Intel Xeon).", "melt, quench and vibrations of the glass with PET-MAD, 6 runs (125 atoms): 1,288 to 2,532 s each on 4 vCPUs (AMD EPYC, Intel Xeon).", "r²SCAN relaxation of the glass in the DFT code, 6 runs (125 atoms): 91 to 264 s each on 16 vCPUs (AMD EPYC).", "levels of the glass in the DFT code, once with HSE06 and twice with dielectric-dependent PBE0, 6 runs (125 atoms): 146 to 462 s each on 16 vCPUs (AMD EPYC, Intel Xeon).", "melt and quench of the insulator on the channel with PET-MAD, 10 runs (302 atoms): 1,386 to 2,720 s each on 16 vCPUs (AMD EPYC).", "r²SCAN relaxation of the stack in the DFT code, 10 runs (392 atoms): 270 to 1,560 s each on 16 vCPUs (AMD EPYC, Intel Xeon)."]}